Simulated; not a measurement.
{"formula": "La4SiSI2", "space_group": "P2/m", "property": "band gap", "method": {"name": "HSE06, without phonons or spin–orbit coupling, but for the values that name the coupling", "program": "dft", "known_error": "In our tests HSE06 closed several narrow gaps, of up to 0.3 eV, and an optical one of 0.75 eV. A zero can also be false where the real crystal has a lower symmetry."}, "notes": ["The calculation keeps the crystal's symmetry, so it could miss a gap that needs orbitals or charges to order, or atoms to pair."], "values": {"band_gap_eV": 0.0, "band_gap_with_spin_orbit_eV": 0.0}, "structure": {"cell": {"a": 7.412, "b": 4.34, "c": 8.174, "beta": 107.99}, "sites": [["La", "2m", 0.2734, 0, 0.8058], ["La", "2n", 0.2382, 0.5, 0.1978], ["Si", "1a", 0, 0, 0], ["S", "1e", 0.5, 0.5, 0], ["I", "1f", 0, 0.5, 0.5], ["I", "1g", 0.5, 0, 0.5]], "relaxed_in": "r²SCAN+rVV10", "starting_structure": "a calculated one from the Alexandria database"}, "ground_state": {"method": "r²SCAN+rVV10", "program": "dft", "energy_above_hull_meV_per_atom": 3, "band_gap_eV": 0.0, "band_gap_with_spin_orbit_eV": 0.0, "magnetic_order": "none"}, "notes_on_the_results": {"notes": ["When HSE06 is made self-consistent with spin–orbit coupling, there is still no gap."]}, "run_times": {"this_property": ["HSE06 single point with band energies (8 atoms, 72 k-points, bands at 11 k-points): 47 s on 16 vCPUs (Intel Xeon).", "r²SCAN+SOC single point with band energies (8 atoms, 120 k-points, with a search for the band edges over many further k-points): 26 s on 16 vCPUs (Intel Xeon).", "HSE06+SOC single point with band energies (8 atoms, 72 k-points, bands at 4 k-points): 4.0 min on 32 vCPUs (Intel Xeon).", "r²SCAN single point (8 atoms, 36 k-points): 11 s on 4 vCPUs (Intel Xeon).", "r²SCAN single point (8 atoms, 360 k-points): 12 s on 16 vCPUs (Intel Xeon).", "r²SCAN single point with band energies (8 atoms, 200 k-points, bands at 261 k-points): 16 s on 16 vCPUs (Intel Xeon).", "Together these used 2.6 vCPU-hours."]}}